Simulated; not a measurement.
{"formula": "Na4BrCl3", "space_group": "Pm-3m", "property": "Bader charges", "method": {"name": "r²SCAN, with Bader's analysis of the density", "program": "our DFT code", "known_error": "In our tests on over 100 crystals, our DFT code's and VASP's mean charges of an element differed by 0.01 e in the median, and by about 0.3 e at most, in perchlorates, where our DFT code's match a calculation with all the electrons."}, "notes": ["A Bader charge is not an oxidation state: in a salt it's usually smaller, and in an alloy it also counts how the atoms share the space.", "Our own script averages the atoms' charges, and gives any maximum of the density on a bond between two like atoms of a non-metal or metalloid to those atoms.", "The remaining notes are on the crystal's structure and ground state.", "The gap of a halide in r²SCAN is typically 25 to 35% too narrow, by our tests."], "structure": {"cell": {"a": 5.702}, "sites": [["Na", "1a", 0, 0, 0], ["Na", "3c", 0, 0.5, 0.5], ["Br", "1b", 0.5, 0.5, 0.5], ["Cl", "3d", 0.5, 0, 0]], "relaxed_in": "r²SCAN", "starting_structure": "a calculated one from the Alexandria database"}, "values": {"mean_charges_e": {"Na": 0.88, "Br": -0.86, "Cl": -0.89}, "mean_basin_volumes_Å3": {"Na": 9.3, "Br": 39.8, "Cl": 36.1}}, "ground_state": {"method": "r²SCAN", "program": "our DFT code", "energy_above_hull_meV_per_atom": 10, "magnetic_order": "none"}, "run_times": {"this_property": ["Our DFT code, r²SCAN single point with Bader charges (8 atoms, 256 k-points): 8 s on 4 vCPUs (Intel Xeon)."]}}